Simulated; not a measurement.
{"formula": "CdGa2SnAs4", "space_group": "I-42m", "property": "effective masses", "method": {"name": "r²SCAN+rVV10 without spin–orbit coupling or phonons, as the bare bands' conductivity masses, averaged over each edge's carriers at 300 K", "program": "The DFT code and BoltzTraP2 26.3.1"}, "notes": ["A carrier's mass is the harmonic mean over directions.", "The distance to the next band is the least at one k-point, among the states within 0.1 eV of the edge.", "A density-of-states mass gives the effective density of states at 300 K, and can lie under the conductivity mass where a band isn't parabolic.", "Spin–orbit coupling on its heavy atoms can change the masses markedly.", "Spin–orbit coupling splits a degenerate valence top, and can make the holes' density-of-states mass lighter.", "The remaining notes are on the crystal's structure and ground state.", "The ground state's two gaps alone don't show whether spin–orbit coupling has inverted the bands.", "With spin–orbit coupling a gap in r²SCAN+rVV10 is usually too narrow, unless the bands are inverted, so it needn't be nearer the real one than the gap without."], "caution": "Some of these results are doubtful; see the notes after them.", "structure": {"cell": {"a": 5.852, "c": 11.735}, "sites": [["Cd", "2a", 0, 0, 0], ["Ga", "4d", 0, 0.5, 0.25], ["Sn", "2b", 0, 0, 0.5], ["As", "8i", 0.2502, 0.2502, 0.1346]], "relaxed_in": "r²SCAN+rVV10", "starting_structure": "a calculated one from the Alexandria database"}, "values": {"electron_mass_mₑ": 0.032, "electron_masses_by_direction_mₑ": {"in the ab plane": 0.029, "along c": 0.04}, "electron_density_of_states_mass_mₑ": 0.027, "effective_density_of_conduction_states_at_300_K_per_cm3": 1.1e+17, "conduction_bottom_at": "Γ", "distance_to_the_next_conduction_band_eV": 1.35, "hole_mass_mₑ": 0.33, "hole_masses_by_direction_mₑ": {"in the ab plane": 0.31, "along c": 0.38}, "hole_density_of_states_mass_mₑ": 0.79, "effective_density_of_valence_states_at_300_K_per_cm3": 1.8e+19, "valence_top_at": "Γ", "distance_to_the_next_valence_band_eV": 0.0}, "ground_state": {"method": "r²SCAN+rVV10", "program": "dft", "energy_above_hull_meV_per_atom": 24, "magnetic_order": "none"}, "notes_on_the_results": {"notes": ["Two bands meet at the valence top.", "The gap of these bands, 0.27 eV, is well under HSE06's with spin–orbit coupling, 0.51, so a light band's mass is probably too light.", "The remaining notes are on the crystal's structure and ground state.", "In r²SCAN+rVV10, a gap as narrow as this crystal's is often half the real one, or less."], "on_the_method": {"known_error": "These bands' gap is far from HSE06's, which our tests don't cover, and a light band's mass can then be off by a factor of two or more."}}, "run_times": {"this_property": ["r²SCAN+rVV10 single point with band energies, 2 runs (8 atoms, 147 k-points): 15 s (bands at 1 k-point) and 27 s (bands at 30 k-points) on 4 vCPUs (AMD EPYC).", "r²SCAN+rVV10 single point with band energies, 5 runs (8 atoms, 147 k-points): from 19 s (bands at 112 k-points) to 36 s (bands at 320 k-points) on 16 vCPUs, summing to 2.3 min.", "BoltzTraP2, band interpolation and Boltzmann transport (8 atoms, 4 bands, 612 irreducible k-points): 21 s on 4 vCPUs (AMD EPYC).", "Together these used 41 vCPU-minutes."]}}